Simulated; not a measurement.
{"formula": "BeMnSi2O6", "space_group": "C2/c", "property": "Bader charges", "method": {"name": "r²SCAN+U (U = 1.7 eV on Mn), with Bader's analysis of the density", "program": "our DFT code", "known_error": "In our tests on over 100 crystals, our DFT code's and VASP's mean charges of an element differed by 0.01 e in the median, and by about 0.3 e at most, in perchlorates, where our DFT code's match a calculation with all the electrons."}, "notes": ["A Bader charge is not an oxidation state: in a salt it's usually smaller, and in an alloy it also counts how the atoms share the space.", "Our own script averages the atoms' charges, and gives any maximum of the density on a bond between two like atoms of a non-metal or metalloid to those atoms.", "The remaining notes are on the crystal's structure and ground state.", "In our tests on oxides of divalent Mn or Ni, the gap in r²SCAN with a U was mostly too narrow, by up to 1.8 eV.", "r²SCAN+U can choose the wrong magnetic order, or give one to a crystal that really has none."], "values": {"mean_charges_e": {"Be": 1.77, "Mn": 1.57, "Si": 3.34, "O": -1.67}, "mean_basin_volumes_Å3": {"Be": 1.4, "Mn": 10.7, "Si": 2.8, "O": 15.1}}, "structure": {"cell": {"a": 9.617, "b": 9.355, "c": 5.253, "beta": 113.98}, "sites": [["Be", "4e", 0, 0.2004, 0.25], ["Mn", "4e", 0, 0.8763, 0.25], ["Si", "8f", 0.1942, 0.4143, 0.6792], ["O", "8f", 0.0998, 0.2704, 0.5529], ["O", "8f", 0.1197, 0.0965, 0.1821], ["O", "8f", 0.1523, 0.4656, 0.9362]], "relaxed_in": "r²SCAN+U (U = 1.7 eV on Mn)", "starting_structure": "a calculated one from the Alexandria database"}, "ground_state": {"method": "r²SCAN+U", "program": "our DFT code", "energy_above_hull_meV_per_atom": 18, "magnetic_order": "antiferromagnetic"}, "run_times": {"this_property": ["Our DFT code, r²SCAN+U single point with Bader charges (40 atoms, 84 k-points, spin-polarised): 56 s on 16 vCPUs (Intel Xeon)."]}}